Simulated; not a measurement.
{"formula": "Zr3Sn2S8", "space_group": "C2/m", "property": "Seebeck coefficient against doping and temperature", "of": {"carriers": "electrons"}, "method": {"name": "Boltzmann equation at a constant relaxation time, on r²SCAN's bands with spin–orbit coupling and without rVV10", "program": "The DFT code and BoltzTraP2 26.3.1", "known_error": "In our tests on 18 doped crystals with gaps under 1 eV in r²SCAN, it missed 76 measured coefficients by 24 μV/K in the median, and nine in ten by under 100."}, "notes": ["BoltzTraP2 interpolated the bands from 378 k-points that symmetry leaves distinct, and misses further points near the edges by about 4 meV.", "Each mass is that of one parabolic band with as many electrons and the same conductivity or Seebeck coefficient. Those are of the electrons alone, and count the undoped crystal's own among them.", "The values without an axis are for grains of all orientations side by side. In so low a symmetry the axes are the conductivity's principal ones, which are found anew at each doping and temperature.", "While one sign of carrier conducts, the coefficient depends on how the relaxation time changes with energy, and not on its length. The second set of values has scattering in proportion to the density of states, which in doped crystals missed measurements by more, nearly always falling short, and sometimes had the wrong sign.", "Doping only moves the Fermi level in the static crystal's bands, which is crude at 10²¹ per cm³. Phonon drag and polarons are left out, and whether the crystal can be so doped or so heated isn't calculated."], "caution": "Some of these results are doubtful; see the notes after them.", "values": {"net_doping_per_cm3": [1e+18, 1e+19, 1e+20, 1e+21], "seebeck_coefficient_microvolt_per_K": {"300 K": [-452, -261, -116, -49], "600 K": [-556, -392, -215, -90], "900 K": [-5, -378, -278, -120]}, "seebeck_coefficient_with_scattering_by_density_of_states_microvolt_per_K": {"300 K": [-377, -187, -32, -26], "600 K": [-465, -288, -109, -31], "900 K": [-30, -294, -172, -47]}, "seebeck_coefficient_by_axis_microvolt_per_K": {"best conducting": {"300 K": [-446, -254, -104, -55], "600 K": [-543, -371, -225, -95], "900 K": [12, -455, -286, -122]}, "second": {"300 K": [-458, -267, -122, -35], "600 K": [-590, -402, -192, -70], "900 K": [333, -360, -253, -103]}, "third": {"300 K": [-462, -275, -167, -70], "600 K": [-454, -462, -286, -121], "900 K": [-402, -190, -336, -154]}}, "conductivity_over_relaxation_time_1e18_per_ohm_m_s": {"300 K": [0.052, 0.51, 4.1, 21], "600 K": [0.037, 0.35, 3.1, 20], "900 K": [0.16, 0.3, 2.5, 19]}, "conductivity_over_relaxation_time_by_axis_1e18_per_ohm_m_s": {"best conducting": {"300 K": [0.083, 0.81, 6.2, 32], "600 K": [0.053, 0.5, 4.3, 30], "900 K": [0.2, 0.4, 3.6, 28]}, "second": {"300 K": [0.066, 0.64, 5.4, 24], "600 K": [0.049, 0.47, 4.3, 22], "900 K": [0.15, 0.39, 3.1, 19]}, "third": {"300 K": [0.0085, 0.083, 0.73, 9.1], "600 K": [0.0097, 0.083, 0.84, 9.1], "900 K": [0.14, 0.13, 0.88, 8.9]}}, "undoped_seebeck_coefficient_microvolt_per_K": {"600 K": 78, "900 K": 90}, "undoped_seebeck_coefficient_with_scattering_by_density_of_states_microvolt_per_K": {"600 K": -38, "900 K": 49}, "undoped_seebeck_coefficient_by_axis_microvolt_per_K": {"best conducting": {"600 K": 64, "900 K": 146}, "second": {"600 K": 512, "900 K": 340}, "third": {"600 K": -479, "900 K": -352}}, "undoped_conductivity_over_relaxation_time_1e18_per_ohm_m_s": {"600 K": 0.01, "900 K": 0.16}, "undoped_conductivity_over_relaxation_time_by_axis_1e18_per_ohm_m_s": {"best conducting": {"600 K": 0.013, "900 K": 0.2}, "second": {"600 K": 0.01, "900 K": 0.17}, "third": {"600 K": 0.0078, "900 K": 0.12}}, "undoped_carriers_of_each_sign_per_cm3": {"600 K": 1.3e+17, "900 K": 2.5e+18}, "fermi_level_above_the_conduction_band_bottom_eV": {"300 K": [-0.07, -0.01, 0.09, 0.24], "600 K": [-0.22, -0.1, 0.04, 0.23], "900 K": [-0.31, -0.21, -0.03, 0.2]}, "conductivity_mass_in_electron_masses": {"300 K": [0.54, 0.55, 0.68, 1.3], "600 K": [0.79, 0.8, 0.9, 1.4], "900 K": [1.1, 1.1, 1.1, 1.5]}, "seebeck_mass_in_electron_masses": {"300 K": [0.72, 0.74, 0.93, 1.7], "600 K": [1.0, 1.1, 1.2, 1.6], "900 K": [1.3, 1.3, 1.3, 1.5]}, "highest_power_factor_over_relaxation_time_1e10_W_per_m_K2_s": {"300 K": 6.5, "600 K": 18, "900 K": 29}, "doping_at_that_power_factor_per_cm3": {"300 K": 4e+20, "600 K": 5e+20, "900 K": 6e+20}, "seebeck_coefficient_at_that_power_factor_microvolt_per_K": {"300 K": -77, "600 K": -128, "900 K": -154}, "with_a_coefficient_of_at_least_100_microvolt_per_K": {"highest_power_factor_over_relaxation_time_1e10_W_per_m_K2_s": {"300 K": 5.9}, "doping_at_that_power_factor_per_cm3": {"300 K": 2e+20}, "seebeck_coefficient_at_that_power_factor_microvolt_per_K": {"300 K": -100}}, "gap_of_these_bands_eV": 0.66}, "structure": {"cell": {"a": 13.908, "b": 7.414, "c": 6.462, "beta": 107.97}, "sites": [["Zr", "2a", 0, 0, 0], ["Zr", "4h", 0, 0.2597, 0.5], ["Sn", "4i", 0.272, 0, 0.8459], ["S", "4i", 0.1067, 0, 0.4004], ["S", "4i", 0.3849, 0, 0.5569], ["S", "8j", 0.1118, 0.2363, 0.8998]], "relaxed_in": "r²SCAN+rVV10", "starting_structure": "a calculated one from the Alexandria database"}, "ground_state": {"method": "r²SCAN+rVV10", "program": "dft", "energy_above_hull_meV_per_atom": 64, "magnetic_order": "none"}, "notes_on_the_results": {"notes": ["The undoped crystal's own electrons and holes change the coefficient by 10 μV/K or more up to 10¹⁸ per cm³ at 600 K and up to 10¹⁹ at 900 K, and the second set's often at heavier doping and lower temperature too. Those values hang on the gap, and on giving electrons and holes the same relaxation time. r²SCAN usually makes a gap too narrow. HSE06 gives these bands a gap of 1.03 eV.", "The bands have a gap of 0.66 eV, against a gap of 0.66 eV without spin–orbit coupling.", "Within 0.3 eV of their bottom, the conduction bands have minima at Γ (one valley) and at the zone-boundary point k = (1, 0, 0) (one valley, 0.26 eV higher). Here k is in the reciprocal axes of the conventional cell. Valleys with a barrier of under 15 meV between them count as one.", "The undoped values hang on the gap, and the coefficient above all on the assumption that electrons and holes have the same relaxation time. At 600 K the two sets disagree even in its sign, so the bands alone don't settle it. At 300 K the gap is too wide for the sums to give them.", "The highest power factor is sought among the dopings of 10¹⁷ to 10²¹ per cm³ that give the coefficient the carriers' own sign, and leave the Fermi level within 0.5 eV of the gap. At 300 K its coefficient is under 100 μV/K in size, so the carriers' own conduction of heat would leave a poor thermoelectric.", "The remaining notes are on the crystal's structure and ground state.", "At its size, the gap in r²SCAN+rVV10 is typically 20 to 40% too narrow, by our tests, and can be under half the real one."]}, "run_times": {"this_property": ["r²SCAN single point, 2 runs (13 atoms): 7 s (32 k-points) and 13 s (135 k-points) on 4 vCPUs (AMD EPYC).", "r²SCAN single point with band energies, 2 runs (13 atoms, 75 k-points): 9 s (bands at 34 k-points) and 13 s (bands at 115 k-points) on 16 vCPUs (AMD EPYC).", "r²SCAN single point with band energies, 2 runs (13 atoms, 75 k-points, bands at 15 k-points): 12 to 14 s each on 4 vCPUs (AMD EPYC).", "r²SCAN+SOC single point with band energies, 3 runs (13 atoms, 72 k-points): from 42 s (bands at 156 k-points) to 64 s (bands at 222 k-points) on 16 vCPUs, summing to 2.5 min.", "BoltzTraP2, band interpolation and Boltzmann transport (13 atoms, 8 bands, 378 irreducible k-points): 4 s on 4 vCPUs (Intel Xeon).", "BoltzTraP2, band interpolation and search for valleys (13 atoms, 8 bands, 378 irreducible k-points): 3 s on 4 vCPUs (Intel Xeon).", "Together these used 50 vCPU-minutes."]}}